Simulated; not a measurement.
{"formula": "CuMg2AlSe4", "space_group": "I-42m", "property": "Pockels effect", "method": {"name": "r²SCAN perturbation theory for χ⁽²⁾, the Raman tensors, the Born charges and the vibrations at Γ, in a clamped cell at 0 K and at low optical frequency", "program": "The DFT code for the response and the vibrations for the crystal's structure, with our own scripts for combining those by Veithen, Gonze and Ghosez's formula", "known_error": "In our tests on ten bulk crystals with gaps over 1.5 eV in r²SCAN, a main entry was typically 16% from the measured one and 0.6 to 1.3 times it, but three or four times off against films of AlN and GaN, and other entries were rougher."}, "notes": ["r is in Voigt's notation, with x, y and z along a, b and c. Symmetry gives the entries that aren't listed, and all change sign in the inverted crystal.", "Each largest value is over all polarisations of the light and directions of the field. The field's sense, which isn't given, is the one that makes r positive, and its parts' signs follow that.", "A field E changes the refractive index n by −n³rE/2.", "Copper's filled 3d levels lie too high in r²SCAN, which often makes the gap far too narrow, so the electrons' response may be several times too large.", "A direction in square brackets is a lattice vector's.", "The remaining notes are on the crystal's structure and ground state.", "r²SCAN puts Cu's and Ag's filled d levels too high, so such a compound's gap is typically 0.6 to 1.1 eV too narrow, and can close."], "structure": {"cell": {"a": 5.767, "c": 11.493}, "sites": [["Cu", "2a", 0, 0, 0], ["Mg", "4d", 0, 0.5, 0.25], ["Al", "2b", 0, 0, 0.5], ["Se", "8i", 0.2457, 0.2457, 0.3844]], "relaxed_in": "r²SCAN", "starting_structure": "a calculated one from the Alexandria database"}, "values": {"largest_r_pm_per_V": 0.19, "largest_n3r_pm_per_V": 2.47, "largest_n3r_over_the_permittivity_along_the_field_pm_per_V": 0.33, "of_the_largest_r": {"light_polarised": "along [110]", "field": "along c", "electrons_part_pm_per_V": -0.14, "ions_part_pm_per_V": 0.34, "clamped_permittivity_along_the_field": 7.49, "vibrations_that_give_most": [{"frequency_cm-1": 166, "part_pm_per_V": 0.68, "kinetic_energy": "73% on Se and 24% on Cu"}, {"frequency_cm-1": 299, "part_pm_per_V": -0.36, "kinetic_energy": "72% on Mg and 20% on Se"}]}, "r_pm_per_V": {"r63": 0.19, "r41": -0.1}, "electrons_parts_pm_per_V": {"r63": -0.14, "r41": -0.15}, "ions_parts_pm_per_V": {"r63": 0.34, "r41": 0.05}, "refractive_indices_for_light_polarised": {"across c": 2.349, "along c": 2.282}}, "ground_state": {"method": "r²SCAN", "program": "dft", "energy_above_hull_meV_per_atom": 18, "magnetic_order": "none"}, "notes_on_the_results": {"notes": ["The electrons' response keeps r²SCAN's own gap, which is about 1.9 eV on its k-mesh, though a mesh can miss the band edges. The cell is clamped, as above its acoustic resonances, so the part that a piezoelectric strain adds is left out.", "The product n³r is largest for about the same light and field as r.", "The ratio of n³r to the clamped permittivity along the field is largest for about the same light and field as r.", "The largest r is a small remainder of larger parts that nearly cancel, so in proportion it's less sure than usual, and may depend much on the structure.", "The structure was relaxed with older ones."]}, "run_times": {"this_property": ["r²SCAN DFPT Γ-point phonons, permittivity and Born charges with their ground state (8 atoms, 75 k-points, further k-points of its own for the field's response): 34 s on 16 vCPUs (Intel Xeon).", "r²SCAN DFPT Raman tensors and χ⁽²⁾ with their ground state (8 atoms, 4×4×4 k-mesh, further k-points of its own for the field's response): 3.7 min on 16 vCPUs (Intel Xeon).", "Together these used 68 vCPU-minutes."]}}